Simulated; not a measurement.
{"formula": "BaZn2SnGe", "space_group": "I4mm", "property": "orbital make-up of the electronic states", "method": {"name": "r²SCAN, with Löwdin's projections of the states", "program": "our DFT code", "known_error": "In our tests on 61 crystals, our DFT code and VASP agreed within 0.05 eV on a centre and 1 point on a share nine times in ten, but another choice of orbitals often changes a share by 10 to 60% of itself, and typically moves a centre by 0.1 eV, or by 0.3 for an early metal's d and 0.7 for a metal's p."}, "notes": ["Our DFT code projects the states on free atoms' orbitals, made orthogonal by Löwdin's method, and our own script averages over energy, so counts and shares are approximate.", "A shell's centre is the mean energy of the middle 80% of its filled states, over all its element's atoms, and its marks are the means around their 10% and 90% points. Its count includes its share of the bonds, so a formally empty shell has one too.", "In our tests against measurement (in arXiv:1505.05245 and arXiv:2007.11150), r²SCAN put the d states of Zn and Cd 1.6 to 3.2 eV too high.", "Energies are from the Fermi level, and states are counted down to −17 eV. A shell may have gaps between its marks, so its centre is a mean and needn't be a level. Weight in a distant band can pull a mark far out, and the centre too.", "Densities of states are of both spins, and are converged to about 5%, except beside narrow peaks and in dips. Those at the Fermi level are averaged over about 0.1 eV, so beside a steep edge they take in its tail.", "The rest of the states lies in shells that aren't named, such as most elements' outer s, or in no orbital, as between the atoms. Most metals' empty p shells aren't projected on, so their neighbours' counts and shares take in part of that weight.", "The empty d shell of Ba is projected on for the shares, and not for the counts.", "The d shell of Ba is wide enough to take in part of the neighbours' states, so its weight at the Fermi level can be too high.", "These states are calculated without spin–orbit coupling, which would split Ba 5p and Sn 5p."], "values": {"filled_shells": {"Ba 5p": {"electrons_per_atom": 6.0, "centre_eV": -14.0, "lower_mark_eV": -14.1, "upper_mark_eV": -13.3}, "Zn 3d": {"electrons_per_atom": 10.0, "centre_eV": -7.7, "lower_mark_eV": -8.0, "upper_mark_eV": -7.5}, "Sn 5s": {"electrons_per_atom": 1.6, "centre_eV": -7.72, "lower_mark_eV": -9.9, "upper_mark_eV": -3.3}, "Sn 5p": {"electrons_per_atom": 3.8, "centre_eV": -2.75, "lower_mark_eV": -6.8, "upper_mark_eV": -0.8}, "Ge 4s": {"electrons_per_atom": 1.7, "centre_eV": -8.69, "lower_mark_eV": -10.1, "upper_mark_eV": -3.7}, "Ge 4p": {"electrons_per_atom": 3.8, "centre_eV": -2.86, "lower_mark_eV": -6.4, "upper_mark_eV": -0.9}}, "states_at_the_fermi_level_per_eV_per_atom": 0.18, "mean_states_per_eV_per_atom_in_ranges_from_the_fermi_level": {"−1.5 to 0 eV": 0.33, "−0.3 to 0 eV": 0.21, "0 to 0.3 eV": 0.15, "0 to 1.5 eV": 0.36}, "shares_at_the_fermi_level_percent": {"Sn 5p": 28, "Ge 4p": 24, "Ba 5d": 16, "Ge 4s": 2, "Sn 5s": 2, "Zn 3d": 1, "the rest": 27}, "states_at_the_fermi_level_per_eV_per_atom_of_its_element": {"Ba 5d": 0.14, "Zn 3d": 0.006, "Sn 5s": 0.014, "Sn 5p": 0.25, "Ge 4s": 0.016, "Ge 4p": 0.21}}, "structure": {"cell": {"a": 4.681, "c": 10.848}, "sites": [["Ba", "2a", 0, 0, 0], ["Zn", "4b", 0, 0.5, 0.2396], ["Sn", "2a", 0, 0, 0.3716], ["Ge", "2a", 0, 0, 0.6244]], "relaxed_in": "r²SCAN", "starting_structure": "a calculated one from the Open Quantum Materials Database"}, "ground_state": {"method": "r²SCAN", "program": "our DFT code", "energy_above_hull_meV_per_atom": 23, "magnetic_order": "none"}, "notes_on_the_results": {"notes": ["Within 1.5 eV of the Fermi level the density of states, per eV and atom and averaged over about 0.1 eV, is highest (0.53) at +0.75 eV. Within 1.5 eV of the Fermi level it is lowest (0.15) at +0.15 eV."]}, "run_times": {"this_property": ["Our DFT code, r²SCAN single point with density of states, 2 runs (5 atoms, 8×8×8 k-mesh, 15×15×15 k-mesh for the density of states): 53 to 54 s each on 4 vCPUs (AMD EPYC).", "Of these, the runs added for the analysis of the shells (methods run: r²SCAN) used 3.5 vCPU-minutes.", "Of these, the runs added for the analysis of the Fermi level (methods run: r²SCAN) used 3.6 vCPU-minutes.", "A calculation may also rest on runs that weren't added for it."]}}